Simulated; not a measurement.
{"formula": "Y3Rh2PtIn3", "space_group": "P-62m", "property": "plasma frequency and Fermi velocity", "method": {"name": "r²SCAN", "program": "The DFT code and BoltzTraP2 26.3.1", "known_error": "In our tests on 28 metals, its plasma frequencies missed the measured ones by 13% in the median and were mostly too high, most of all in the magnets Fe and FeSn, at 1.7 and 2.6 times the measured."}, "notes": ["BoltzTraP2 interpolated the bands from 1464 irreducible k-points. The sums over the Fermi surface are at 300 K, without spin–orbit coupling. The plasma frequency is Drude's, unscreened. All electrons are taken to have one mean free path λ, which isn't calculated. Correlations that make electrons heavier are left out."], "values": {"plasma_frequency_eV": 3.62, "rms_fermi_velocity_1e5_m_per_s": 4.41, "resistivity_times_mean_free_path_1e-16_ohm_m2": 17.9, "lowest_plasma_frequency_eV": 2.8, "highest_plasma_frequency_eV": 4.87, "resistivity_times_mean_free_path_along_best_axis_1e-16_ohm_m2": 11.1, "resistivity_times_mean_free_path_along_worst_axis_1e-16_ohm_m2": 25.8}, "structure": {"cell": {"a": 7.513, "c": 3.932}, "sites": [["Y", "3f", 0.4067, 0, 0], ["Rh", "2d", "1/3", "2/3", 0.5], ["Pt", "1a", 0, 0, 0], ["In", "3g", 0.7397, 0, 0.5]], "relaxed_in": "r²SCAN", "starting_structure": "a calculated one from the Open Quantum Materials Database"}, "ground_state": {"method": "r²SCAN", "program": "dft", "energy_above_hull_meV_per_atom": 28, "magnetic_order": "none"}, "notes_on_the_results": {"notes": ["The plasma frequency is 2.80 eV in the ab plane and 4.87 along c, with a root mean square of 3.62. On their own k-mesh, these sums have 0.55 states per eV and atom at the Fermi level.", "The resistivity times λ is 25.8 × 10⁻¹⁶ Ω m² in the ab plane and 11.1 along c, with a harmonic mean of 17.9."]}, "run_times": {"this_property": ["r²SCAN single point with band energies, 2 runs (9 atoms, 270 k-points): 23 s (bands at 49 k-points) and 55 s (bands at 108 k-points) on 4 vCPUs (AMD EPYC).", "r²SCAN single point with band energies, 7 runs (9 atoms, 270 k-points): from 19 s (bands at 228 k-points) to 50 s (bands at 1,464 k-points) on 16 vCPUs (AMD EPYC), summing to 3.2 min.", "BoltzTraP2, band interpolation and Boltzmann transport, 5 runs (9 atoms, 7 bands): from 6 s (108 irreducible k-points) to 30 s (1,464 irreducible k-points) on 4 vCPUs, summing to 63 s.", "Together these used 61 vCPU-minutes."]}}